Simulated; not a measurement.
{"formula": "Rb3Ca2Cl2F5", "space_group": "I4/mmm", "property": "effective masses", "method": {"name": "r²SCAN without spin–orbit coupling or phonons, as the bare bands' conductivity masses, averaged over each edge's carriers at 300 K", "program": "The DFT code and BoltzTraP2 26.3.1", "known_error": "We have no test on bands as narrow as its holes', whose masses depend strongly on the functional, and whose real carriers often hop as small polarons, while in our tests the electrons' masses of 12 semiconductors were 8% off HSE06's."}, "notes": ["A carrier's mass is the harmonic mean over directions.", "The distance to the next band is the least at one k-point, among the states within 0.1 eV of the edge.", "Spin–orbit coupling splits a degenerate valence top, and can make the holes' density-of-states mass lighter.", "Values are capped at 50 mₑ. A heavier mass is only rough, and the interpolation's noise can make it far too light.", "The remaining notes are on the crystal's structure and ground state.", "The gap of a halide in r²SCAN is typically 25 to 35% too narrow, by our tests."], "values": {"electron_mass_mₑ": 0.49, "electron_masses_by_direction_mₑ": {"in the ab plane": 0.49, "along c": 0.48}, "electron_density_of_states_mass_mₑ": 0.48, "effective_density_of_conduction_states_at_300_K_per_cm3": 8.4e+18, "conduction_bottom_at": "Γ", "distance_to_the_next_conduction_band_eV": 0.94, "hole_mass_mₑ": 3.2, "hole_masses_by_direction_mₑ": {"in the ab plane": 2.1, "along c": "over 50"}, "hole_density_of_states_mass_mₑ": 8.0, "effective_density_of_valence_states_at_300_K_per_cm3": 5.7e+20, "valence_top_at": "Γ", "distance_to_the_next_valence_band_eV": 0.0}, "structure": {"cell": {"a": 4.509, "c": 25.403}, "sites": [["Rb", "2a", 0, 0, 0], ["Rb", "4e", 0, 0, 0.1738], ["Ca", "4e", 0, 0, 0.4133], ["Cl", "4e", 0, 0, 0.3048], ["F", "2b", 0, 0, 0.5], ["F", "8g", 0, 0.5, 0.0855]], "relaxed_in": "r²SCAN", "starting_structure": "a calculated one from the Alexandria database"}, "ground_state": {"method": "r²SCAN", "program": "dft", "energy_above_hull_meV_per_atom": 34, "magnetic_order": "none"}, "notes_on_the_results": {"notes": ["Holes, whose edge lies at Γ: 2.13 mₑ in the ab plane and 7100 along c, with a harmonic mean of 3.19. Their density-of-states mass, with all bands and valleys, is 8.05 mₑ. Two bands meet at the edge, to within 5 meV."]}, "run_times": {"this_property": ["r²SCAN single point with band energies (12 atoms, 49 k-points, bands at 30 k-points): 14 s on 4 vCPUs (Intel Xeon).", "r²SCAN single point with band energies, 4 runs (12 atoms, 49 k-points): from 11 s (bands at 154 k-points) to 39 s (bands at 320 k-points) on 16 vCPUs (Intel Xeon), summing to 85 s.", "BoltzTraP2, band interpolation and Boltzmann transport (12 atoms, 6 bands, 411 irreducible k-points): 6 s on 4 vCPUs (Intel Xeon).", "Together these used 24 vCPU-minutes."]}}